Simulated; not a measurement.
{"formula": "Cu3PS4", "space_group": "Pmn2_1", "property": "relaxed structure and ground state", "method": {"name": "r²SCAN+D4", "program": "dft", "in_general": "The crystal is relaxed with density functional theory in a plane-wave PAW code, using r²SCAN+D4, with spin. That is r²SCAN, a meta-GGA functional, with the D4 correction for dispersion forces. DFT starts from a learned potential's guess (PET-MAD or PET-OMat) where that lies near the starting structure, and from the starting structure too where the guess goes far. A few collinear magnetic orders are tried wherever a moment survives, and the relaxation keeps the starting symmetry unless such an order lowers it. All this is at 0 K, for perfectly ordered crystals, without zero-point energy, spin–orbit coupling or a Hubbard U. D4 adds an attraction between pairs of atoms, whose strength goes by their elements, their numbers of neighbours and their estimated charges, and a term for triples. For many elements the pairs' strength can change abruptly with the number of neighbours, which put steps of up to 40 meV per atom in the energies of their measured crystals as we scaled the cells. Such steps turned up with Be, Na, Mg, K, Ca, Cr, Mn, Fe, Co, Ni, Rb, Sr, Tc, Ru, Pd, In, Sn, Cs, Ba, Eu, Re, Os, Tl and Pb, though seldom with some of them. Smaller ones, of up to about 7 meV per atom, also turned up with some of the other elements, most often Mo and W."}, "structure": {"cell": {"a": 7.183, "b": 6.261, "c": 6.014}, "sites": [["Cu", "2a", 0, 0.1517, 0], ["Cu", "4b", 0.247, 0.3247, 0.4922], ["P", "2a", 0, 0.8257, 0.5028], ["S", "2a", 0, 0.136, 0.6236], ["S", "2a", 0, 0.8216, 0.1576], ["S", "4b", 0.2377, 0.6677, 0.6185]], "relaxed_in": "r²SCAN+D4", "starting_structure": "a measured one from the Crystallography Open Database", "before_relaxation": {"space_group": "Pmn2_1", "cell": {"a": 7.282, "b": 6.339, "c": 6.075}, "sites": [["Cu", "2a", 0, 0.1475, 0], ["Cu", "4b", 0.2456, 0.3216, 0.489], ["P", "2a", 0, 0.8234, 0.5016], ["S", "2a", 0, 0.1281, 0.6193], ["S", "2a", 0, 0.8175, 0.1601], ["S", "4b", 0.233, 0.668, 0.6119]]}}, "values": {"volume_Å3_per_atom": 16.91, "density_g_per_cm3": 4.3, "formation_energy_eV_per_atom": -0.378, "band_gap_eV": 1.41, "least_direct_gap_eV": 1.51, "magnetic_order": "none"}, "measured": ["Measured at an unlisted temperature: a = 7.282 Å, b = 6.339 Å and c = 6.075 Å (Zeitschrift für Kristallographie 217, 51, 2002; COD 8104123). The relaxed volume is 3.5% smaller. In the measured cell, the relaxed fractional coordinates put every atom within 0.06 Å of its measured place."], "notes_on_the_results": {"notes": ["Relaxed Cu₃PS₄: space group Pmn2_1, 16 atoms in the primitive cell, 16.91 Å³ per atom, 4.30 g/cm³", "Neighbours: Cu1 has 4 S (2 at 2.27 and 2 at 2.31 Å) [CuS₄ tetrahedron]. Cu2 has 4 S (1 at 2.25, 2 at 2.27 and 1 at 2.28 Å) [CuS₄ tetrahedron, angles 105 to 114°]. P has 4 S (1 at 2.07, 1 at 2.08 and 2 at 2.09 Å). S1 has 1 P at 2.07 Å and 3 Cu at 2.27 Å. S2 has 1 P at 2.08 Å and 3 Cu at 2.27 Å. S3 has 1 P at 2.09 Å and 3 Cu (1 at 2.25, 1 at 2.28 and 1 at 2.31 Å). The shortest Cu–Cu distance is 3.49 Å.", "Formation energy: −0.378 eV per atom, from fcc Cu (space group Fm-3m), black P (space group Cmce; measured enthalpies usually start from red P or else from white P, which lies higher) and orthorhombic S₈ (space group Fddd).", "Magnetism: no moments survive from a start with parallel spins.", "Band gap (r²SCAN+D4): 1.41 eV, indirect, from the zone-boundary point k = (0, 0.5, 0) to a point near k = (0, 0, 0.4). The least direct gap is 1.51 eV, at Γ. Here k is in the reciprocal axes of the conventional cell."]}, "run_times": {"this_calculation": ["r²SCAN+D4 single point, 2 runs (16 atoms): 33 s (150 k-points) and 45 s (36 k-points, spin-polarised) on 4 vCPUs.", "r²SCAN+D4 relaxation (16 atoms, 36 k-points, 5 steps): 31 s on 4 vCPUs (Intel Xeon).", "r²SCAN+D4 single point with band energies (16 atoms, 36 k-points, bands at 72 k-points): 9 s on 16 vCPUs (AMD EPYC).", "r²SCAN+D4 single point with band energies (16 atoms, 36 k-points, bands at 32 k-points): 44 s on 4 vCPUs (Intel Xeon).", "Together these used 13 vCPU-minutes."]}}